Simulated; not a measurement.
{"formula": "Zr2AsP", "space_group": "R3m", "property": "electric field gradients and quadrupole couplings", "method": {"name": "r²SCAN", "program": "dft", "known_error": "In our tests on 74 crystals, 83 quadrupole couplings of various elements lay typically 10% from the measured ones, and within 25% four times in five, though small ones can be far off."}, "notes": ["The gradients are for atoms at rest. Vzz is the tensor's principal value of largest size. A coupling is the size of eQVzz/h, for the isotope's tabulated quadrupole moment Q (Stone, IAEA, INDC(NDS)-0833, 2021). A site's number counts its element's sites in the structure's order."], "caution": "Some of these results are doubtful; see the notes after them.", "values": {"sites": {"Zr1": {"Vzz_1e21_V_per_m2": -1.75, "asymmetry": 0.0, "isotope": "91Zr", "quadrupole_coupling_size_MHz": 7.44, "highest_NQR_line_MHz": 2.23}, "Zr2": {"Vzz_1e21_V_per_m2": -2.45, "asymmetry": 0.0, "isotope": "91Zr", "quadrupole_coupling_size_MHz": 10.4, "highest_NQR_line_MHz": 3.13}, "As": {"Vzz_1e21_V_per_m2": 0.1, "asymmetry": 0.0, "Vzz_axis": "along c", "isotope": "75As", "quadrupole_coupling_size_MHz": 0.747, "highest_NQR_line_MHz": 0.373}, "P": {"Vzz_1e21_V_per_m2": 1.12, "asymmetry": 0.0}}}, "structure": {"cell": {"a": 3.725, "c": 19.439}, "sites": [["Zr", "3a", 0, 0, 0], ["Zr", "3a", 0, 0, 0.1835], ["As", "3a", 0, 0, 0.4239], ["P", "3a", 0, 0, 0.5925]], "relaxed_in": "r²SCAN", "starting_structure": "a calculated one from the Alexandria database"}, "ground_state": {"method": "r²SCAN", "program": "dft", "energy_above_hull_meV_per_atom": 48, "magnetic_order": "none"}, "notes_on_the_results": {"notes": ["By Löwdin's projections, As's p orbital along the axis of Vzz holds 1.30 electrons, and the two across it 1.29 each on average. These counts move charge from anions to cations, so they compare only between sites with like neighbours, and to about 0.03 electron. In our tests an imbalance of under 0.2 electron followed the gradient poorly.", "At Zr1, Zr2 and P, a coarser mesh of k-points may change the gradient by up to a quarter, or by 0.04 × 10²¹ V/m² where it is small.", "The remaining notes are on the crystal's structure and ground state.", "The crystal lies 48 meV per atom above another structure of this formula, one built by analogy with a form of Zr₂SbP, in space group P6_3/mmc."]}, "run_times": {"this_property": ["r²SCAN single point with electric field gradients (4 atoms, 13,500 k-points): 27 s on 16 vCPUs (Intel Xeon).", "r²SCAN single point with electric field gradients (4 atoms, 5,324 k-points): 43 s on 4 vCPUs (Intel Xeon).", "r²SCAN single point (4 atoms, 2,916 k-points): 34 s on 4 vCPUs (Intel Xeon).", "Together these used 12 vCPU-minutes."]}}